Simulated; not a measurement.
{"molecule": "TaO2Br", "what": "The cross section and rate for the ionisation of bromodioxotantalum by electrons, with its polarisability, in the gas", "formula": "BrO2Ta", "about": "Each species is calculated as one molecule in vacuum, in its lowest form found. Molecules are chosen to fill series, and some have never been made.", "series": ["The ions of MO2Br, in the gas", "The ions of TaO2X, in the gas", "The ions of TaOₙBr, in the gas"], "method": {"structure": "The lowest form found of the neutral, a singlet, from starts that the learned potential OrbMol-v2 proposed. It was relaxed in ωB97X-D3(BJ), in PySCF.", "cross_section": "The binary-encounter-Bethe (BEB) model of Kim and Rudd (Phys. Rev. A 50, 3954), a formula with no fitted constant, on the binding and kinetic energies of Hartree–Fock orbitals from PySCF 2.15.1. Those are in def2-TZVP. The level with the largest share (83%) of the orbital that ωB97X-D3(BJ)'s ion lacks is moved to ωB97M-V's vertical ionisation energy, as is any that lies above that, and the others keep Hartree–Fock's energies, which are often too deep. The rates depend strongly on those levels, so they're rougher than the peak. It's the total over all the ions that a collision gives, but leaves out excitation followed by autoionisation. Orbitals of like energies are listed together. Atoms beyond Ne have that basis uncontracted, and SBKJC core potentials, after Huo and Kim (Chem. Phys. Lett. 319, 576). Ionisation from those cores is left out.", "on_G₀W₀'s_levels": "The same sum, on ωB97X-D3(BJ)'s orbitals in that basis, with their binding energies from PySCF's G₀W₀ (density-fitted, by analytic continuation), and with no level moved. Each estimates a band of the photoelectron spectrum, without spin–orbit coupling, though beyond about 20 eV a real band often breaks up into satellites. Levels that DFT puts deeper than 40 eV only keep DFT's energies, and are marked so. A level's make-up is Löwdin's, in the free atoms' orbitals.", "dipole_and_polarisability": "ωB97M-V without its VV10 term, in PySCF, with all electrons in x2c-TZVPPall and diffuse functions. The polarisability is the electronic part alone, from the dipole in small static fields."}, "checks_against_measurements": ["On 1 measured peak cross section of a transition metal's compound, BEB on Hartree–Fock's levels is off by 0.30 Å² (2.0%), but that is too few to judge. BEB on G₀W₀'s levels is off by 9.7%.", "The rates, and the cross sections away from the peak, aren't checked.", "On 23 measured first photoelectron bands of transition metals' compounds (mostly closed shells), G₀W₀ is off by a mean of 0.25 eV (2.6%) and at most 0.7 eV, which passes the limit of 5% that was set beforehand. Their deeper levels aren't checked.", "On 16 measured polarisabilities (of hydrides, halides, three metallocenes and OsO4), ωB97M-V is off by a mean of 0.31 Å³ (3.6%), which passes the limit of 6% that was set beforehand, as do its trends. It had no case like this one, so this counts as unchecked."], "vertical_ionisation_energy_eV": {"ωB97M-V": 10.75, "PBE0-D3(BJ)": 10.51, "r²SCAN-D4": 10.35, "B2GP-PLYP-D3(BJ)": 10.99, "CCSD(T)": 10.78}, "Hartree–Fock_orbitals_[binding_eV,kinetic_eV,electrons]": [[11.9, 26.9, 2], [12.1, 23.7, 2], [12.5, 57.6, 2, "moved to the ionisation energy"], [13.0, 40.1, 2], [13.6, 49.0, 2], [14.1, 47.6, 2], [14.3, 38.0, 2], [15.1, 59.2, 2], [15.5, 53.5, 2], [28.4, 14.3, 2], [33.0, 81.1, 4], [52.3, 46.2, 6], [90.7, 35.8, 2], [559.4, 794.6, 4]], "BEB_cross_section_Å²": {"12 eV": 0.101, "15 eV": 1.17, "20 eV": 3.64, "30 eV": 6.84, "50 eV": 9.52, "70 eV": 10.2, "100 eV": 10.2, "200 eV": 8.32, "500 eV": 5.02, "1000 eV": 3.08}, "its_peak": {"eV": 80, "Å²": 10.3}, "BEB_rate_coefficient_for_Maxwellian_electrons_m³_per_s": {"kT = 2 eV": {"value": 1.6e-16, "with_the_methods'_highest_and_lowest_ionisation_energies": [1.5e-16, 1.7e-16]}, "kT = 3 eV": {"value": 1.6e-15, "with_the_methods'_highest_and_lowest_ionisation_energies": [1.6e-15, 1.7e-15]}, "kT = 5 eV": {"value": 1.2e-14, "with_the_methods'_highest_and_lowest_ionisation_energies": [1.2e-14, 1.3e-14]}, "kT = 10 eV": {"value": 6.8e-14, "with_the_methods'_highest_and_lowest_ionisation_energies": [6.7e-14, 6.9e-14]}}, "on_G₀W₀'s_levels": {"G₀W₀_levels_[binding_eV,kinetic_eV,electrons,make-up]": [[10.9, 57.4, 2, "83% O 2p"], [11.3, 33.0, 4, "68% Br 4p, 30% O 2p"], [12.1, 41.6, 2, "55% O 2p, 33% Br 4p"], [12.3, 50.4, 2, "55% O 2p, 20% Ta 5d"], [12.9, 51.1, 2, "64% O 2p, 31% Ta 5d"], [13.1, 33.1, 2, "50% Br 4p, 27% O 2p"], [13.2, 54.8, 2, "60% O 2p, 23% Ta 5d"], [13.6, 50.0, 2, "62% O 2p, 30% Ta 5d"], [24.1, 14.8, 2, "91% Br 4s"], [27.8, 82.5, 4, "80% O 2s"], [46.9, 46.0, 6, "95% Ta 5p", "DFT's"], [81.0, 36.3, 2, "97% Ta 5s", "DFT's"], [522.9, 793.9, 4, "100% O 1s", "DFT's"]], "BEB_cross_section_Å²": {"12 eV": 0.219, "15 eV": 1.82, "20 eV": 4.58, "30 eV": 8.08, "50 eV": 11.0, "70 eV": 11.7, "100 eV": 11.5, "200 eV": 9.35, "500 eV": 5.6, "1000 eV": 3.42}, "its_peak": {"eV": 78, "Å²": 11.7}, "BEB_rate_coefficient_for_Maxwellian_electrons_m³_per_s": {"kT = 2 eV": 2.4e-16, "kT = 3 eV": 2.2e-15, "kT = 5 eV": 1.6e-14, "kT = 10 eV": 8.2e-14}, "agreement": "Its first level, at 10.86 eV, is 1% above ωB97M-V's vertical ionisation energy. Its peak is 14% above that on Hartree–Fock's levels, and its rate at kT = 3 eV is 37% above theirs."}, "in_ωB97M-V": {"dipole_moment_D": 5.03, "mean_polarisability_Å³": 9.35}, "atoms_in_ωB97X-D3(BJ)_Å": "Ta 0.000 0.000 0.000; O 0.151 -0.539 -1.628; O 1.535 0.603 0.494; Br -0.868 -1.745 1.502", "run_times": ["ωB97X-D3(BJ) relaxations of a neutral species, with its vibrations, and its single points in four functionals and with spin–orbit coupling, and its ions at that structure, its Hartree–Fock orbitals and its dipole in small fields, in PySCF (4 atoms): 680 s on 4 vCPUs (AMD EPYC).", "ωB97X-D3(BJ) single points of a neutral and its cation, with the neutral's Hartree–Fock orbitals and G0W0 levels, in PySCF (4 atoms): 53 s on 4 vCPUs (AMD EPYC)."]}